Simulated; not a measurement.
{"formula": "Mn4Co8Ga3Si", "space_group": "R-3m", "property": "electric field gradients and quadrupole couplings", "method": {"name": "r²SCAN", "program": "dft", "known_error": "In our tests on 74 crystals, none a known magnet or with a U, 83 quadrupole couplings lay typically 10% from the measured ones, but small ones can be far off, and in four salts with nearly degenerate d orbitals Fe's Mössbauer splittings were mostly 1.6 to 3 times too large."}, "notes": ["The gradients are for atoms at rest. Vzz is the tensor's principal value of largest size. A coupling is the size of eQVzz/h, for the isotope's tabulated quadrupole moment Q (Stone, IAEA, INDC(NDS)-0833, 2021). A site's number counts its element's sites in the structure's order.", "The gradients are those of the magnetic state, whose order, uneven filling of the orbitals or slight distortion can give a site a gradient or an asymmetry that the structure's symmetry forbids. Where it makes a site's atoms differ, the largest is given. An NQR line leaves out the hyperfine field of that order, which would split it.", "The remaining notes are on the crystal's structure and ground state.", "r²SCAN puts the magnetic metals Cr, Fe and Co too low in energy beside many of their compounds, so one that has been made can seem unstable, most of all where that element is among its competing phases.", "r²SCAN can give a metal moments that are too large, or that the real one lacks, and can choose the wrong order."], "caution": "Some of these results are doubtful; see the notes after them.", "values": {"sites": {"Mn1": {"Vzz_1e21_V_per_m2": -0.19, "asymmetry": 0.0, "isotope": "55Mn", "quadrupole_coupling_size_MHz": 1.48, "highest_NQR_line_MHz": 0.445}, "Mn2": {"Vzz_1e21_V_per_m2": 0.31, "asymmetry": 0.0, "isotope": "55Mn", "quadrupole_coupling_size_MHz": 2.47, "highest_NQR_line_MHz": 0.74}, "Co1": {"Vzz_1e21_V_per_m2": 0.2, "asymmetry": 0.0, "isotope": "59Co", "quadrupole_coupling_size_MHz": 1.98, "highest_NQR_line_MHz": 0.425}, "Co2": {"Vzz_1e21_V_per_m2": -0.5, "asymmetry": 0.0, "isotope": "59Co", "quadrupole_coupling_size_MHz": 5.1, "highest_NQR_line_MHz": 1.09}, "Co3": {"Vzz_1e21_V_per_m2": 0.02}, "Co4": {"Vzz_1e21_V_per_m2": 0.34, "asymmetry": 0.0, "isotope": "59Co", "quadrupole_coupling_size_MHz": 3.46, "highest_NQR_line_MHz": 0.741}, "Ga1": {"Vzz_1e21_V_per_m2": 0.38, "asymmetry": 0.0, "Vzz_axis": "along c (towards a neighbouring Co)", "isotope": "69Ga", "quadrupole_coupling_size_MHz": 1.56, "highest_NQR_line_MHz": 0.778}, "Ga2": {"Vzz_1e21_V_per_m2": 0.13, "asymmetry": 0.0, "Vzz_axis": "along c (towards a neighbouring Co)", "isotope": "69Ga", "quadrupole_coupling_size_MHz": 0.544, "highest_NQR_line_MHz": 0.272}, "Si": {"Vzz_1e21_V_per_m2": -0.7, "asymmetry": 0.0}}}, "structure": {"cell": {"a": 3.995, "c": 39.159}, "sites": [["Mn", "6c", 0, 0, 0.1251], ["Mn", "6c", 0, 0, 0.3754], ["Co", "6c", 0, 0, 0.0629], ["Co", "6c", 0, 0, 0.1861], ["Co", "6c", 0, 0, 0.3124], ["Co", "6c", 0, 0, 0.4395], ["Ga", "3a", 0, 0, 0], ["Ga", "6c", 0, 0, 0.2495], ["Si", "3b", 0, 0, 0.5]], "relaxed_in": "r²SCAN", "starting_structure": "a calculated one, made by putting other elements into a structure from the Materials Project or the Crystallography Open Database and relaxing it with the learned potential PET-OMat"}, "ground_state": {"method": "r²SCAN", "program": "dft", "energy_above_hull_meV_per_atom": 1, "magnetic_order": "ferromagnetic", "kind_of_order_is_decided_in_this_method": false}, "notes_on_the_results": {"notes": ["At Ga2, a coarser mesh of k-points changes the gradient by 9%.", "By Löwdin's projections, Ga1's p orbital along the axis of Vzz holds 0.95 electrons, and the two across it 0.95 each on average; Ga2's p orbital along the axis of Vzz holds 0.96 electrons, and the two across it 0.96 each on average. These counts move charge from anions to cations, so they compare only between sites with like neighbours, and to about 0.03 electron. In our tests an imbalance of under 0.2 electron followed the gradient poorly.", "At Mn1, Mn2, Co1, Co2, Co3, Co4 and Si, a coarser mesh of k-points may change the gradient by up to a quarter, or by 0.04 × 10²¹ V/m² where it is small.", "At Co3 the asymmetry comes out as 0.00, and 59Co's coupling and highest NQR line as 0.241 and 0.052 MHz. Only Vzz is given as a value, and it shows only that the gradient is near zero, since in a metal so small a one may be mostly the k-mesh's noise.", "The remaining notes are on the crystal's structure and ground state.", "The magnetic order is undecided, since the lowest states are too close to rank with confidence."]}, "run_times": {"this_property": ["r²SCAN single point with electric field gradients, 2 runs (16 atoms, spin-polarised): 44 s (675 k-points) and 51 s (1,024 k-points) on 16 vCPUs (AMD EPYC).", "r²SCAN single point (16 atoms, 1,352 k-points, spin-polarised): 2.0 min on 16 vCPUs (AMD EPYC).", "Together these used 58 vCPU-minutes."]}}